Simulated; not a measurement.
{"formula": "BaCu2S2", "space_group": "I4/mmm", "property": "Seebeck coefficient against doping and temperature", "of": {"carriers": "electrons"}, "method": {"name": "Boltzmann equation at a constant relaxation time, on r²SCAN's bands with spin–orbit coupling", "program": "The DFT code and BoltzTraP2 26.3.1", "known_error": "In our tests on 18 doped crystals with gaps under 1 eV in r²SCAN, it missed 76 measured coefficients by 24 μV/K in the median, and nine in ten by under 100."}, "notes": ["BoltzTraP2 interpolated the bands from 167 k-points that symmetry leaves distinct, and misses further points near the edges by about 1 meV.", "Each mass is that of one parabolic band with as many electrons and the same conductivity or Seebeck coefficient. Those are of the electrons alone, and count the undoped crystal's own among them.", "While one sign of carrier conducts, the coefficient depends on how the relaxation time changes with energy, and not on its length. The second set of values has scattering in proportion to the density of states, which in doped crystals missed measurements by more, nearly always falling short, and sometimes had the wrong sign.", "Doping only moves the Fermi level in the static crystal's bands, which is crude at 10²¹ per cm³. Phonon drag and polarons are left out, and whether the crystal can be so doped or so heated isn't calculated.", "The remaining notes are on the crystal's structure and ground state.", "A real form can lie above another if it is made at high pressure or temperature. DFT can also misrank two forms, as r²SCAN puts rutile above anatase, and hcp Co above bcc.", "r²SCAN puts Cu's and Ag's filled d levels too high, so such a compound's gap is typically 0.6 to 1.1 eV too narrow, and can close."], "caution": "Some of these results are doubtful; see the notes after them.", "values": {"net_doping_per_cm3": [1e+18, 1e+19, 1e+20, 1e+21], "seebeck_coefficient_microvolt_per_K": {"300 K": [-402, -214, -82, null], "600 K": [-504, -315, -145, null], "900 K": [-333, -356, -189, -55]}, "seebeck_coefficient_with_scattering_by_density_of_states_microvolt_per_K": {"300 K": [-336, -152, -31, null], "600 K": [-434, -242, -87, null], "900 K": [-398, -300, -134, -20]}, "seebeck_coefficient_by_axis_microvolt_per_K": {"a": {"300 K": [-403, -215, -84, null], "600 K": [-507, -317, -147, null], "900 K": [-358, -360, -190, -52]}, "c": {"300 K": [-381, -190, -25, null], "600 K": [-421, -251, -55, null], "900 K": [262, -172, -96, -352]}}, "conductivity_over_relaxation_time_1e18_per_ohm_m_s": {"300 K": [0.085, 0.82, 6.9, null], "600 K": [0.074, 0.71, 6.4, null], "900 K": [0.22, 0.68, 5.9, 44]}, "conductivity_over_relaxation_time_by_axis_1e18_per_ohm_m_s": {"a": {"300 K": [0.12, 1.2, 10, null], "600 K": [0.11, 1.0, 9.4, null], "900 K": [0.32, 1.0, 8.8, 65]}, "c": {"300 K": [0.0097, 0.091, 0.49, null], "600 K": [0.0063, 0.058, 0.34, null], "900 K": [0.027, 0.043, 0.25, 1.3]}}, "undoped_seebeck_coefficient_microvolt_per_K": {"600 K": -436, "900 K": -292}, "undoped_seebeck_coefficient_with_scattering_by_density_of_states_microvolt_per_K": {"600 K": -607, "900 K": -411}, "undoped_seebeck_coefficient_by_axis_microvolt_per_K": {"a": {"600 K": -476, "900 K": -326}, "c": {"600 K": 262, "900 K": 353}}, "undoped_conductivity_over_relaxation_time_1e18_per_ohm_m_s": {"600 K": 0.01, "900 K": 0.19}, "undoped_conductivity_over_relaxation_time_by_axis_1e18_per_ohm_m_s": {"a": {"600 K": 0.014, "900 K": 0.27}, "c": {"600 K": 0.0016, "900 K": 0.028}}, "undoped_carriers_of_each_sign_per_cm3": {"600 K": 1.2e+17, "900 K": 2.5e+18}, "fermi_level_above_the_conduction_band_bottom_eV": {"300 K": [-0.05, 0.01, 0.13, null], "600 K": [-0.17, -0.05, 0.11, null], "900 K": [-0.23, -0.13, 0.07, 0.5]}, "conductivity_mass_in_electron_masses": {"300 K": [0.33, 0.34, 0.41, null], "600 K": [0.39, 0.39, 0.44, null], "900 K": [0.44, 0.44, 0.48, 0.65]}, "seebeck_mass_in_electron_masses": {"300 K": [0.49, 0.5, 0.62, null], "600 K": [0.57, 0.57, 0.63, null], "900 K": [0.6, 0.61, 0.63, 0.62]}, "highest_power_factor_over_relaxation_time_1e10_W_per_m_K2_s": {"300 K": 4.7, "600 K": 14, "900 K": 22}, "doping_at_that_power_factor_per_cm3": {"300 K": 7e+19, "600 K": 1e+20, "900 K": 2e+20}, "seebeck_coefficient_at_that_power_factor_microvolt_per_K": {"300 K": -99, "600 K": -136, "900 K": -151}, "with_a_coefficient_of_at_least_100_microvolt_per_K": {"highest_power_factor_over_relaxation_time_1e10_W_per_m_K2_s": {"300 K": 4.7}, "doping_at_that_power_factor_per_cm3": {"300 K": 6e+19}, "seebeck_coefficient_at_that_power_factor_microvolt_per_K": {"300 K": -101}}, "gap_of_these_bands_eV": 0.73}, "structure": {"cell": {"a": 3.888, "c": 12.639}, "sites": [["Ba", "2a", 0, 0, 0], ["Cu", "4d", 0, 0.5, 0.25], ["S", "4e", 0, 0, 0.3599]], "relaxed_in": "r²SCAN", "starting_structure": "a calculated one from the Materials Project"}, "ground_state": {"method": "r²SCAN", "program": "dft", "energy_above_hull_meV_per_atom": 19, "magnetic_order": "none"}, "notes_on_the_results": {"notes": ["The undoped crystal's own electrons and holes change the coefficient by 10 μV/K or more up to 10¹⁹ per cm³ at 900 K, and the second set's often at heavier doping and lower temperature too. Those values hang on the gap, and on giving electrons and holes the same relaxation time. r²SCAN usually makes a gap too narrow. HSE06 gives these bands a gap of 1.45 eV.", "The bands have a gap of 0.73 eV, against a gap of 0.74 eV without spin–orbit coupling.", "Within 0.3 eV of their bottom, the conduction bands have minima at Γ (one valley).", "The undoped values hang on the gap, and the coefficient above all on the assumption that electrons and holes have the same relaxation time. At 300 K the gap is too wide for the sums to give them.", "A null Seebeck coefficient at one doping is where the Fermi level would lie over 0.5 eV beyond the gap, which wasn't calculated.", "The values without an axis are for grains of all orientations side by side. It can conduct under 5% as well along c as it does at best, so the coefficient there is of little use, and a few carriers of the other sign can set it.", "The highest power factor is sought among the dopings of 10¹⁷ to 10²¹ per cm³ that give the coefficient the carriers' own sign, and leave the Fermi level within 0.5 eV of the gap. At 300 K its coefficient is under 100 μV/K in size, so the carriers' own conduction of heat would leave a poor thermoelectric.", "The remaining notes are on the crystal's structure and ground state.", "The crystal lies 19 meV per atom above another structure of this formula, one from our own calculations in space group P2_1/c.", "Another structure of this formula, a measured one (COD 1521193) in space group Pnma, lies 9 meV per atom below the crystal."]}, "run_times": {"this_property": ["r²SCAN+SOC single point with band energies, 2 runs (5 atoms, 243 k-points): 15 s (bands at 47 k-points) and 17 s (bands at 48 k-points) on 4 vCPUs (AMD EPYC).", "r²SCAN+SOC single point with band energies (5 atoms, 243 k-points, bands at 96 k-points): 10 s on 16 vCPUs (AMD EPYC).", "BoltzTraP2, band interpolation and Boltzmann transport (5 atoms, 5 bands, 167 irreducible k-points): 4 s on 4 vCPUs (AMD EPYC).", "BoltzTraP2, band interpolation and search for valleys (5 atoms, 5 bands, 167 irreducible k-points): 3 s on 4 vCPUs (AMD EPYC).", "Together these used 5.3 vCPU-minutes."]}}